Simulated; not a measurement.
{"property": "formation energy and charge levels of a defect in a 2D semiconductor or insulator", "host": "monolayer ZrSe₂ (1T)", "formula": "ZrSe2", "defect": "Pt on a site of Zr", "symbol": "Pt_Zr", "series": ["Atoms on a site of Zr, in monolayer ZrSe₂, with what is put in changing", "Monolayers with Pt on the site of a cation, with the host changing"], "method": "Plane-wave PAW DFT in our DFT code, on a free-standing monolayer that repeats only in its plane, with no symmetry and no vibrations. r²SCAN+rVV10 made 58 rough relaxations in a cell of 36 sites at one k-point, from different sites, remade bonds, random moves and net spins, and from the lowest neutral shapes among 120 relaxations in a learned potential. The search had no starts from the learned potential PET-MAD. In 3,051 other cases its starts gave a neutral form over 0.1 eV (4% of a typical gap) below the other first starts' in 1.0%, and such a form of another defect in 2.4%. That test covered only neutral states. r²SCAN+rVV10 relaxed the lowest few at each charge in the main cell of 108 sites at Γ, and HSE06, which has no dispersion here, relaxed the lowest few of those, and each charge's shape at the next. r²SCAN+rVV10 also tried HSE06's lowest. rev-vdW-DF2 relaxed only r²SCAN+rVV10's lowest, or failing that HSE06's. Each of these three functionals has its own lattice, which is held. Forces were brought under 0.025 eV/Å. The charges from −2 to +2 were tried. The screened hybrid is a single point on HSE06's structure. It is r²SCAN with a share of exact exchange that follows the sheet's calculated screening, from 7% at short range to 100% at long range. Spin–orbit coupling is only in the values that name it, which are single points with any moment along the normal. Each listed charge's lowest state in the main cell was tested by our DFT code's search for lower electronic states. A charged cell is corrected to a lone defect by our own form of the dielectric-slab correction (after Komsa and others, Phys. Rev. X 4, 031044), with r²SCAN+rVV10's static polarisabilities and the far atoms' potentials.", "lab_check_and_known_error": "This kind missed its lab check for levels, sites and ionisation energies, and passed it for the type of doping. The levels were measured by tunnelling in Mo and W dichalcogenides on substrates, while these sheets are free, and are themselves uncertain by 0.1 to 0.35 eV. With spin–orbit shifts added, HSE06's one-electron levels missed 21 measured depths by 0.30 eV on average (14% of the gap, against a mark of 10%), mostly by being shallower, and ordered 87% of clearly different pairs rightly. Its charge transition levels missed 12 by 0.29 eV (15%), the screened hybrid's by 0.27 (14%), and both ordered only 55% rightly. HSE06 had the measured type of doping in 24 of 26 cases, and the site, shape or spin in 10 of 14, some of them measured on thicker crystals, and two hosts' ionisation energies missed by 3% on average. Before doubtful measurements were set aside those were 25 of 29, 10 of 15 and, for three hosts, 6%. No formation energy was checked against a measurement. In r²SCAN+rVV10, and mostly in Mo and W dichalcogenides, a cell about twice as large moved formation energies and levels by 0.02 eV on average (under 1% of the mean energy or gap), though a shallow carrier's can move by 0.2. In that functional VASP repeated 49 formation energies to 0.02 eV on average (0.7% of their mean size), and 99 levels to under 0.01 eV (0.3% of the gap). In 59 cases from across this kind, a search with three times the starts found an HSE06 state that was over 0.1 eV lower (4% of a typical gap) at 10 of 195 charges, by up to 0.85 eV, though at none in a Mo or W dichalcogenide.", "definitions": "A defect counts as named while its guests stay near their sites and no other atom leaves its own by most of a bond. Other defects of the same atoms, such as swaps, weren't searched in full. Charge transition levels are thermodynamic, between the lowest shapes and spins found at each charge, and include the weakly screened energy of charging a sheet in vacuum. Of the band gaps, only the screened hybrid's and G₀W₀'s have that energy too, so a level just beyond another method's edge (a negative depth) can be inside a free sheet's gap. The screened hybrid's depths can be a few tenths of an eV too large, as its gap is mostly wider than G₀W₀'s and lacks spin–orbit coupling. A substrate or a dielectric would narrow the gap, and make donors and acceptors shallower. A carrier spreads over the cell if its mean weight on the outer half of the atoms is over 60% of that on all. A charge that is only such a carrier isn't counted, and a method that doesn't hold a charge has no value for its levels. A defect that is positive at mid-gap acts as a donor, and one that is negative as an acceptor, while a neutral one may still be a deep trap. There two charges are given where a level lies within 0.1 eV, and a neutral defect's spread carrier counts as given up. The screening length is 2π times the in-plane polarisability. One-electron levels are Kohn–Sham eigenvalues above that method's valence band, aligned by the far atoms with no charge correction. They're among the ten bands on either side of the last filled one, less those that spread over the cell. Without spin or spin–orbit coupling each holds two electrons. HSE06's solid reservoirs have r²SCAN+rVV10's cells, which are scaled to its own minimum unless they hold layers, chains or molecules. In a limit that is rich in one of the host's elements, the monolayer sets the other's, and no further compound is considered. A method in which the monolayer is unstable against its elements has no such limits. Heights count from the bent sheet, and nearest atoms are in Å from the defect's middle, with z along the normal. Moments are Hirshfeld's. A small v is a vacancy.", "notes": ["HSE06 suits metals poorly, so its formation energies that rest on metallic Pt are less sure, though the levels don't rest on that. In HSE06, r²SCAN+rVV10 and rev-vdW-DF2 that metal has a cohesion of about 4.9, 6.1 and 5.9 eV an atom.", "In HSE06 the level to the charge +1 lies well inside the valence band, and isn't listed.", "In the screened hybrid the charge -1 is stable over less than 0.15 eV, which is within the method's error."], "host_values": {"lattice_constants_Å": {"HSE06": [3.792], "r²SCAN+rVV10": [3.793], "rev-vdW-DF2": [3.777]}, "bonds_in_HSE06_Å": {"Zr–Se": [2.69]}, "band_gap_eV": {"HSE06": 1.21, "screened hybrid": 1.82, "r²SCAN+rVV10": 0.84, "rev-vdW-DF2": 0.46, "r²SCAN+rVV10 with spin–orbit coupling": 0.69, "G₀W₀ from r²SCAN, on HSE06's structure": 1.74}, "valence_band_from_the_vacuum_eV": {"HSE06": -6.18, "screened hybrid": -6.5, "r²SCAN+rVV10": -5.99, "rev-vdW-DF2": -5.76, "r²SCAN+rVV10 with spin–orbit coupling": -5.83}, "static_screening_length_in_r²SCAN+rVV10_Å": 169.1, "carriers_trapped_by_the_perfect_sheet": {"about": "In the same cells and methods, the sheet with no defect was searched for a pair of holes or of electrons that traps itself, from joined atoms and broken bonds, and in HSE06 for a single carrier, from a few distortions. A positive depth means that they are lower trapped than in the band, and a negative one that the state is metastable. No barrier to trapping was calculated, and none of this was checked against a measurement.", "states": [{"carriers": "two holes", "structure_in_HSE06": "Of the host's atoms, these have drawn together: Se–Se from 3.79 to 2.39 Å. Of the host's atoms, these have drawn apart: Se–Zr from 2.69 to 3.69 Å (×2). The sheet bends by 0.3 Å across the cell.", "transition": "(+2/0)", "above_the_valence_band_eV": {"HSE06": -0.48, "screened hybrid": -0.25, "r²SCAN+rVV10": -0.73}}]}, "formation_energy_eV_per_formula_unit": {"HSE06": -4.71, "r²SCAN+rVV10": -4.49, "rev-vdW-DF2": -3.9}}, "formation_energy_when_neutral_eV": {"from fcc Pt and hcp Zr": {"HSE06": 3.97, "r²SCAN+rVV10": 4.27, "rev-vdW-DF2": 3.77}, "on the two limits": "They are lower bounds, since a guest's own compounds with the host's elements may form first, which can raise them by several eV.", "Zr-rich, with Pt from fcc Pt": {"HSE06": 3.97, "r²SCAN+rVV10": 4.27, "rev-vdW-DF2": 3.77}, "Se-rich, with Pt from fcc Pt": {"HSE06": -0.73, "r²SCAN+rVV10": -0.21, "rev-vdW-DF2": -0.13}}, "charge_with_the_Fermi_level_at_mid_gap": {"HSE06": "0", "screened hybrid": "0", "r²SCAN+rVV10": "0", "rev-vdW-DF2": "0"}, "charges_stable_within_the_gap": {"HSE06": [0], "screened hybrid": [0, -1, -2]}, "charge_transition_levels": [{"transition": "(+2/0)", "caution": "Some of these results are doubtful; see the notes after them.", "from_the_vacuum_eV": {"HSE06": -6.52, "screened hybrid": -6.61, "r²SCAN+rVV10": -6.58, "rev-vdW-DF2": -6.43, "r²SCAN+rVV10 with spin–orbit coupling": -6.58}, "above_the_valence_band_eV": {"HSE06": -0.34, "screened hybrid": -0.11, "r²SCAN+rVV10": -0.6, "rev-vdW-DF2": -0.67, "r²SCAN+rVV10 with spin–orbit coupling": -0.74}, "below_the_conduction_band_eV": {"HSE06": 1.55, "screened hybrid": 1.93, "r²SCAN+rVV10": 1.44, "rev-vdW-DF2": 1.12, "r²SCAN+rVV10 with spin–orbit coupling": 1.43}, "notes_on_the_results": {"caution": ["In HSE06 and the screened hybrid the perfect sheet's own level for trapped holes is deeper than this one or within 0.2 eV of it, so in this step the defect holds them little better, if at all. At the charge +2 the carrier is lower when spread over the cell in HSE06 and r²SCAN+rVV10, where a higher state that holds it is counted."]}}, {"transition": "(0/-1)", "from_the_vacuum_eV": {"HSE06": -4.82, "screened hybrid": -4.89}, "above_the_valence_band_eV": {"HSE06": 1.36, "screened hybrid": 1.61}, "below_the_conduction_band_eV": {"HSE06": -0.15, "screened hybrid": 0.22}, "notes_on_the_results": {"caution": ["In HSE06 the charge -1 is never the lowest (negative U)."]}}, {"transition": "(-1/-2)", "from_the_vacuum_eV": {"HSE06": -4.84, "screened hybrid": -4.83}, "above_the_valence_band_eV": {"HSE06": 1.34, "screened hybrid": 1.67}, "below_the_conduction_band_eV": {"HSE06": -0.14, "screened hybrid": 0.16}, "notes_on_the_results": {"caution": ["In HSE06 the charge -1 is never the lowest (negative U)."]}}, {"transition": "(0/-2)", "from_the_vacuum_eV": {"HSE06": -4.83, "screened hybrid": -4.86, "r²SCAN+rVV10": -4.83, "rev-vdW-DF2": -4.93, "r²SCAN+rVV10 with spin–orbit coupling": -4.82}, "above_the_valence_band_eV": {"HSE06": 1.35, "screened hybrid": 1.64, "r²SCAN+rVV10": 1.16, "rev-vdW-DF2": 0.84, "r²SCAN+rVV10 with spin–orbit coupling": 1.02}, "below_the_conduction_band_eV": {"HSE06": -0.14, "screened hybrid": 0.19, "r²SCAN+rVV10": -0.32, "rev-vdW-DF2": -0.38, "r²SCAN+rVV10 with spin–orbit coupling": -0.33}}], "agreement_of_the_methods": "HSE06, r²SCAN+rVV10 and rev-vdW-DF2 agree on the sign of the formation energy from the elements, and span 0.50 eV, or 12% of the largest. HSE06, screened hybrid, r²SCAN+rVV10 and rev-vdW-DF2 agree on its charge at mid-gap. From the vacuum, the 4 functionals' (+2/0) levels span 0.18 eV, or 15% of HSE06's gap. From the vacuum, the 2 functionals' (0/-1) levels span 0.07 eV, or 6% of HSE06's gap. From the vacuum, the 2 functionals' (-1/-2) levels span 0.01 eV, or 1% of HSE06's gap. From the vacuum, the 4 functionals' (0/-2) levels span 0.10 eV, or 8% of HSE06's gap.", "states": [{"charge": 2, "method": "HSE06", "net_spin_μB": 0, "structure": "One Pt lies 0.25 Å sideways from a site of Zr, with 6 Se at 2.51, 2.54 (×4) and 2.56 Å and 2 Zr at 3.37 and 3.62 Å. Of the host's atoms, these have drawn together: Se–Se from 3.79 to 2.38 Å. Of the host's atoms, these have drawn apart: Se–Zr from 2.69 to 3.55 Å and Se–Zr from 2.69 to 3.84 Å. The sheet bends by 0.3 Å across the cell.", "Bader_charges_e": ["Pt +0.12"], "one_electron_levels_in_the_gap_eV": {"HSE06": [], "r²SCAN+rVV10 with spin–orbit coupling": []}, "charge_correction_eV": 1.63, "nearest_atoms": ["Pt 0.00 0.00 -0.04", "Se -0.06 -2.14 -1.41", "Se -1.91 -0.69 1.44", "Se 1.69 -1.16 1.47", "Se 0.17 1.99 1.53", "Se 1.86 0.80 -1.59", "Se -1.73 0.83 -1.73", "Zr -1.68 2.92 -0.12", "Zr 1.98 3.03 -0.12", "Zr 1.86 -3.48 0.02", "Zr 3.78 -0.23 0.00", "Se -3.23 1.29 1.62", "Zr -3.90 -0.31 -0.51", "Zr -1.92 -3.76 -0.33"], "next_states_found": [{"higher_by_eV": {"HSE06": 0.2}, "net_spin_μB": 0, "structure": "One Pt lies 0.10 Å sideways from a site of Zr, with 6 Se at 2.51 (×2), 2.53 (×3) and 2.55 Å and 2 Zr at 3.67 Å. Of the host's atoms, these have drawn together: Se–Se from 3.79 to 2.36 Å. Of the host's atoms, these have drawn apart: Se–Zr from 2.69 to 3.73 Å (×2). The sheet bends by 0.1 Å across the cell."}]}, {"charge": 0, "method": "HSE06", "net_spin_μB": 0, "structure": "One Pt lies on a site of Zr, with 6 Se at 2.55 Å.", "Bader_charges_e": ["Pt +0.17"], "one_electron_levels_in_the_gap_eV": {"HSE06": [], "r²SCAN+rVV10 with spin–orbit coupling": []}, "nearest_atoms": ["Pt 0.00 0.00 -0.01", "Se 1.77 -1.02 1.51", "Se -1.77 -1.02 1.51", "Se 0.00 2.05 1.51", "Se 0.00 -2.05 -1.52", "Se -1.78 1.02 -1.53", "Se 1.78 1.02 -1.54", "Zr -1.87 3.24 -0.01", "Zr 1.87 3.24 -0.02", "Zr 3.75 -0.01 -0.01", "Zr -1.88 -3.25 0.00", "Zr -3.75 0.00 0.00", "Zr 1.88 -3.26 0.00"], "next_states_found": [{"higher_by_eV": {"HSE06": 2.52}, "net_spin_μB": 2, "structure": "One Pt lies 0.25 Å sideways from a site of Zr, with 6 Se at 2.51, 2.54 (×2) and 2.56 (×3) Å and 2 Zr at 3.35 and 3.65 Å. Of the host's atoms, these have drawn together: Se–Se from 3.79 to 2.39 Å. Of the host's atoms, these have drawn apart: Se–Zr from 2.69 to 3.54 Å and Se–Zr from 2.69 to 3.83 Å. The sheet bends by 0.2 Å across the cell."}]}, {"charge": -1, "method": "HSE06", "net_spin_μB": 1, "structure": "One Pt lies on a site of Zr, with 6 Se at 2.55 (×4) and 2.79 (×2) Å and 6 Zr at 3.66 (×2) and 3.73 (×4) Å.", "largest_moments_μB": ["Pt 0.39", "Se 0.15", "Se 0.15"], "Bader_charges_e": ["Pt +0.14"], "one_electron_levels_in_the_gap_eV": {"HSE06": ["0.57: up, filled, 57% on Se, 25% on Pt, 18% on Zr"]}, "charge_correction_eV": 0.41, "nearest_atoms": ["Pt 0.00 0.00 0.00", "Se -1.82 -0.98 1.49", "Se -0.06 2.07 1.49", "Se 1.82 0.98 -1.50", "Se 0.06 -2.07 -1.50", "Se 1.91 -1.10 1.71", "Se -1.91 1.10 -1.72", "Zr 1.83 3.17 0.00", "Zr -1.83 -3.17 0.00", "Zr 3.72 -0.04 0.15", "Zr 1.89 -3.20 0.15", "Zr -1.90 3.20 -0.16", "Zr -3.73 0.04 -0.16"]}, {"charge": -2, "method": "HSE06", "net_spin_μB": 0, "structure": "One Pt lies 0.12 Å along the normal and 0.50 Å sideways from a site of Zr, with 5 Se at 2.51 (×2), 2.57 (×2) and 2.79 Å and 4 Zr at 3.19 (×2) and 3.65 (×2) Å. From it, that site's other neighbours are 1 Se at 3.70 Å. The sheet bends by 0.3 Å across the cell.", "Bader_charges_e": ["Pt -0.09"], "one_electron_levels_in_the_gap_eV": {"HSE06": ["0.30: filled, 57% on Se, 31% on Pt, 12% on Zr"], "r²SCAN+rVV10 with spin–orbit coupling": ["0.31 (×2): filled"]}, "charge_correction_eV": 1.67, "nearest_atoms": ["Pt 0.00 0.00 0.10", "Se -0.50 2.22 1.29", "Se -2.17 -0.67 1.29", "Se 1.51 1.16 -1.54", "Se -0.25 -1.89 -1.54", "Se 1.73 -1.00 2.05", "Zr 1.42 -2.85 0.28", "Zr 3.18 0.20 0.28", "Se -2.62 1.51 -2.04", "Zr 1.37 3.38 -0.08", "Zr -2.24 -2.87 -0.08", "Zr -2.37 3.44 -0.39", "Zr -4.16 0.33 -0.39", "Se 3.37 -1.95 -1.34"], "next_states_found": [{"higher_by_eV": {"HSE06": 0.04}, "net_spin_μB": 0, "structure": "One Pt lies on a site of Zr, with 4 Se at 2.52 Å and 4 Zr at 3.53, 3.57, 3.68 and 3.70 Å. From it, that site's other neighbours are 2 Se at 3.33 and 3.38 Å. The sheet bends by 0.4 Å across the cell."}]}], "lowest_neutral_shapes_of_the_search": [{"method": "r²SCAN+rVV10, roughly, in the small cell", "above_the_lowest_eV": 0.0, "net_spin_μB": 0, "structure": "One Pt lies on a site of Zr, with 6 Se at 2.56 Å."}, {"method": "r²SCAN+rVV10, roughly, in the small cell", "above_the_lowest_eV": 2.22, "net_spin_μB": 0, "structure": "One Pt lies 0.23 Å along the normal and 0.79 Å sideways from a site of Zr, with 5 Se at 2.47 (×2), 2.54 (×2) and 2.72 Å and 3 Zr at 3.00, 3.09 and 3.73 Å. From it, that site's other neighbours are 1 Se at 3.77 Å. Of the host's atoms, these have drawn together: Se–Se from 3.82 to 2.43 Å. The sheet bends by 0.3 Å across the cell."}], "run_times": ["r²SCAN+rVV10 single point in our DFT code (36 atoms): 15 s on 4 vCPUs (AMD EPYC).", "r²SCAN+rVV10 rough relaxations of the search, up to eight in turn, in our DFT code, 16 runs (36 atoms): 25 to 882 s each on 4 vCPUs (AMD EPYC 9755).", "relaxations with a learned potential, and not DFT (36 atoms): 9 s on one shared H100.", "r²SCAN+rVV10 single point in our DFT code, 5 runs (108 atoms): 99 to 168 s each on 16 vCPUs (AMD EPYC, AMD EPYC 9755).", "r²SCAN+rVV10 relaxation in our DFT code, 9 runs (108 atoms): 230 to 1,124 s each on 16 vCPUs (AMD EPYC 9755, Intel Xeon Platinum 8488C).", "HSE06 single point in our DFT code (108 atoms): 16 s on one H200.", "HSE06 relaxation in our DFT code, 11 runs (108 atoms): 15 to 31 s each on one H100.", "HSE06 search for a lower electronic state in our DFT code, 5 runs (108 atoms): 43 to 63 s each on one H100.", "r²SCAN+rVV10 search for a lower electronic state in our DFT code, in which at least one calculation stopped for want of memory, 3 runs (108 atoms): 564 to 608 s each on 16 vCPUs (AMD EPYC 9755).", "r²SCAN+rVV10 search for a lower electronic state in our DFT code, 3 runs (108 atoms): 20 to 21 s each on one H100.", "screened hybrid single point in our DFT code (108 atoms): 40 s on one H200.", "screened hybrid single point with a search for a lower electronic state in our DFT code, 4 runs (108 atoms): 81 to 164 s each on one H100.", "rev-vdW-DF2 single point in our DFT code (108 atoms): 57 s on 16 vCPUs (AMD EPYC).", "rev-vdW-DF2 relaxation with a search for a lower electronic state in our DFT code, 4 runs (108 atoms): 182 to 450 s each on 16 vCPUs (AMD EPYC 9755).", "r²SCAN+rVV10 spin–orbit single point in our DFT code (108 atoms): 14 s on one H200.", "r²SCAN+rVV10 spin–orbit single point with a search for a lower electronic state in our DFT code, 3 runs (108 atoms): 30 to 36 s each on one H100."]}